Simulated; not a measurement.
{"material": "amorphous HfAl₂O₅", "defect": "Ba in place of Al", "method": "These results are calculated by density functional theory, in the hybrid HSE06 unless a key names another functional. The film is modelled by 6 periodic cells, with no surface, which were chosen from 8 for a low energy and a wide gap. First the learned potential PET-MAD-S 1.6 quenched them from the melt at about 70 K/ps, with springs to keep hot anions from pairing. r²SCAN then aged each by keeping whichever of over 100 local disturbances lowered it, and r²SCAN+rVV10 relaxed it to zero stress. Plain r²SCAN then relaxed its atoms once more. Each site is a random Al atom of a cell. The film only relaxes about the defect, and isn't melted or annealed with it, so an impurity that was there during growth may be bonded otherwise. Our plane-wave PAW DFT code relaxed each charge at fixed volume and spin, first in r²SCAN (500 eV) from distorted starts and from the neighbouring charges' structures, and then in HSE06 (450 eV) from the best of those, at the k-point (¼, ¼, ¼), with Γ too for the band edges. Spin–orbit coupling and zero-point motion are left out. Charged cells have Kumagai and Oba's correction, and vertical levels that of Gake et al., both in our own code, with the film's dielectric constants from perturbation theory in r²SCAN, at Γ in one to three of its cells.", "known_error": "In our tests, mostly on vacancies, H and main-group guests in oxides and nitrides, a site's thermodynamic level in HSE06 moved by 0.05 eV in VASP at the same structures (root mean square), by 0.2 in a cell four times as large, and by 0.2 with 60% more starts, which moved a mean of six sites by 0.1. Most hardly moved, and a few by 1 eV or more. Those starts moved HSE06's vertical levels by 0.4 eV, and formation energies in both HSE06 and r²SCAN by 0.2, apart from two sites in Si₃N₄. Where we compared them, HSE06's gaps of such cells lay from about 1.5 eV under measured ones (SiO₂ and AlN) to about 1 over (Nb₂O₅), so whether a level near an edge is in a real film's gap isn't settled.", "check_against_measurements": "In HSE06, eleven vertical levels in amorphous oxides were 0.9 eV from measured absorption, photoemission and detrapping energies (root mean square), which misses our bar of 0.6, though an absorption also has the attraction that these leave out. The error in a change was 1.2 eV, against 2.1 for predicting none. HSE06's thermodynamic levels in two silicate glasses failed against redox potentials in melts: under 80% of pairs were in order, and changes were worse than predicting none. A melt compensates each charge and these cells don't, and the errors follow the defect's charge, by about 1 eV for each unit.", "definitions": "A level is the Fermi level at which two relaxed charges are equal in energy, whatever barrier lies between them. A vertical level keeps the atoms of its first charge, and has no attraction between electron and hole. Each method's edges are its own highest filled and lowest empty levels of the same cell with nothing added. They can be tail states, and they and the film's own traps can lie on the miscoordinated atoms that a fast quench leaves. U is the level at which a charge gains an electron less that at which it loses one. It is given only at sites where every carrier is on or beside the defect, and the spin on the Ba changes in both steps with no bond between anions made or broken, so its mean needn't be the difference of the mean levels. A carrier counts as spread if under about half of it lies in a sphere of 15 atoms' volume. So small a cell can't hold a shallow, hydrogen-like state. A state with no unpaired electron is spin-restricted. Each method has its own state of each charge, which is the lowest that it found, except that one with a spread carrier has to be 0.7 eV lower to count, and one with a carrier trapped elsewhere 0.5 eV. Charges that weren't tried can be lower, as the film itself can trap further carriers. A bond is any contact within 0.45 Å of the covalent radii's sum that no third atom bridges at over 80°. Formation energies have the Fermi level at the method's own valence edge, and exchange atoms with bcc Ba and fcc Al. They leave out what the glass itself gained, where undoing the defect shows a gain. If the Ba held all the change, its formal valence would be the charge plus 3. An atom's spin or share is that in its Voronoi cell.", "charges_tried": ["0", "−1"], "site": "3 of 6", "place_angstrom": [4.67, 5.15, 3.28], "bonds_of_the_Al_that_was_there_in_r2scan": "O at 1.75, O at 1.76, O at 1.80, O at 1.83 Å", "the_host_cells_atoms_by_number_of_bonds_in_r2scan": {"Al": {"4": 9, "5": 15, "6": 4}, "Hf": {"6": 4, "7": 8, "8": 2}, "O": {"2": 1, "3": 47, "4": 22}}, "structure_before_relaxing_made_from_the_r2scan_host": {"lattice_angstrom": [[10.481, 0.263, -0.038], [0.264, 10.59, -0.136], [-0.039, -0.135, 10.837]], "positions_angstrom": {"Al1": [2.54, 3.18, 4.39], "Al2": [7.61, 3.88, 3.61], "Al3": [4.09, 4.8, 6.17], "Al4": [2.14, 8.14, 10.09], "Al5": [9.76, 1.92, 10.57], "Al6": [1.59, 0.49, 8.94], "Al7": [3.72, 10.26, 3.5], "Al8": [9.7, 6.68, 6.04], "Al9": [6.31, 9.16, 2.06], "Al10": [3.95, 3.42, 10.56], "Al11": [9.69, 4.06, 1.84], "Al12": [10.24, 7.91, 8.89], "Al13": [7.59, 6.3, 1.47], "Al14": [4.96, 1.39, 8.42], "Al15": [0.6, 8.87, 3.81], "Al16": [2.54, 2.82, 7.79], "Al17": [7.03, 5.8, 5.54], "Al18": [2.71, 5.88, 8.88], "Al19": [3.35, 7.82, 2.44], "Al20": [9.65, 8.5, 0.91], "Al21": [8.26, 8.24, 3.76], "Al22": [1.1, 8.61, 6.72], "Al23": [0.82, 0.79, 4.53], "Al24": [1.73, 5.48, 1.15], "Al25": [1.81, 6.0, 4.28], "Al26": [3.59, 10.35, 6.35], "Al27": [10.05, 3.88, 5.13], "Hf28": [7.59, 8.49, 7.12], "Hf29": [4.67, 6.72, 10.85], "Hf30": [1.92, 1.95, 1.38], "Hf31": [9.55, 1.03, 7.12], "Hf32": [7.17, 3.52, 10.49], "Hf33": [4.58, 7.74, 7.24], "Hf34": [7.5, 0.05, 9.79], "Hf35": [8.48, 0.85, 2.29], "Hf36": [7.74, 6.49, 9.3], "Hf37": [5.11, 1.92, 2.23], "Hf38": [4.42, 10.18, 0.06], "Hf39": [10.28, 4.29, 8.42], "Hf40": [7.05, 3.12, 7.06], "Hf41": [6.4, 0.3, 5.38], "O42": [5.92, 7.19, 5.9], "O43": [7.96, 4.56, 1.71], "O44": [9.86, 8.2, 7.03], "O45": [2.31, 8.97, 3.36], "O46": [3.54, 5.99, 7.27], "O47": [9.78, 6.16, 9.02], "O48": [5.51, 3.45, 0.78], "O49": [1.46, 7.47, 8.39], "O50": [1.8, 4.37, 8.51], "O51": [10.19, 2.38, 1.48], "O52": [0.83, 7.2, 5.14], "O53": [5.82, 8.59, 0.39], "O54": [3.98, 3.45, 3.28], "O55": [5.61, 10.54, 9.31], "O56": [8.08, 6.46, 7.06], "O57": [5.83, 0.27, 1.38], "O58": [9.23, 0.88, 9.25], "O59": [10.29, 5.06, 6.48], "O60": [0.83, 10.07, 7.77], "O61": [8.57, 6.69, 4.64], "O62": [2.51, 3.87, 0.84], "O63": [0.13, 5.12, 1.5], "O64": [9.0, 2.91, 7.6], "O65": [8.76, 10.03, 0.68], "O66": [7.3, 4.57, 8.74], "O67": [1.02, 1.2, 10.51], "O68": [7.99, 1.82, 0.42], "O69": [9.35, 3.62, 10.21], "O70": [10.23, 0.31, 3.19], "O71": [5.78, 4.56, 6.37], "O72": [2.15, 6.3, 10.61], "O73": [7.14, 7.6, 2.54], "O74": [0.38, 8.28, 10.57], "O75": [5.58, 1.7, 6.75], "O76": [7.02, 2.29, 3.01], "O77": [7.91, 10.47, 7.52], "O78": [7.94, 1.5, 5.73], "O79": [4.77, 8.89, 3.0], "O80": [2.9, 8.75, 6.54], "O81": [3.98, 2.82, 8.86], "O82": [4.47, 6.33, 1.99], "O83": [0.94, 2.09, 8.15], "O84": [2.09, 6.49, 2.61], "O85": [7.81, 9.14, 5.25], "O86": [3.59, 5.64, 4.64], "O87": [0.47, 9.8, 5.34], "O88": [3.74, 1.65, 11.16], "O89": [6.23, 7.64, 8.49], "O90": [0.09, 1.95, 5.62], "O91": [8.02, 4.15, 5.43], "O92": [2.73, 9.84, 9.73], "O93": [4.16, 5.06, 9.86], "O94": [9.83, 8.37, 2.75], "O95": [8.5, 8.55, 9.11], "O96": [3.12, 0.86, 7.83], "O97": [5.28, 9.72, 6.41], "O98": [4.96, 0.77, 4.01], "O99": [6.61, 2.11, 9.07], "O100": [3.21, 0.46, 2.07], "O101": [6.57, 5.88, 0.04], "O102": [3.09, 3.32, 6.12], "O103": [1.64, 2.03, 3.42], "O104": [3.3, 8.44, 0.77], "O105": [1.22, 4.37, 4.44], "O106": [2.6, 0.41, 5.05], "O107": [7.59, 10.04, 3.11], "O108": [8.67, 7.14, 0.4], "O109": [3.78, 7.56, 9.22], "O110": [6.33, 5.11, 3.8], "O111": [9.38, 3.67, 3.52], "Ba112": [4.67, 5.15, 3.28]}}, "gap_in_hse06_ev": 5.73, "gap_in_r2scan_ev": 4.53, "levels": [{"charges": "0/−1", "above_valence_edge_in_hse06_ev": 1.74, "below_conduction_edge_in_hse06_ev": 3.99, "above_valence_edge_in_r2scan_ev": 1.03, "notes_on_hse06": ["Here a carrier lies mainly on the film's atoms beyond the defect's first neighbours at charge 0, in a trap that the film has anyway or that the defect made."]}], "states_in_hse06": [{"charge": "0", "unpaired_electrons": 1, "carriers": "some trapped elsewhere in the film", "lowest_of_the_charges_tried_at_fermi_levels": "below 1.74 eV", "formation_energy_in_r2scan_ev": 4.01, "bonds_of_the_added_Ba": "O at 2.33, O at 2.35, O at 2.48, O at 2.63, O at 2.65, O at 3.02, O at 3.12, O at 3.18 Å", "atoms_with_most_spin": [{"atom": "O91", "spin": 0.5, "from_the_added_atom_angstrom": 4.3, "bonds": "Al at 1.85, Al at 1.94, Hf at 2.17 Å"}, {"atom": "O110", "spin": 0.43, "from_the_added_atom_angstrom": 2.3, "bonds": "Al at 1.79, Al at 1.82, Ba at 2.35 Å"}], "unpaired_electrons_tried_in_either_method": [1], "starts": {"HSE06": 3, "r²SCAN": 12}, "largest_force_ev_per_angstrom": 0.013, "relaxed_positions_of_atoms_that_moved_over_0.15_angstrom": {"Al1": [2.51, 2.39, 4.54], "Al2": [7.71, 3.19, 4.27], "Al3": [3.98, 4.7, 6.19], "Al8": [9.9, 6.6, 5.96], "Al9": [6.02, 8.37, 2.16], "Al11": [9.73, 4.09, 2.15], "Al13": [7.93, 6.2, 1.39], "Al15": [0.76, 8.31, 3.85], "Al17": [7.1, 5.81, 5.76], "Al23": [0.23, 0.53, 4.38], "Al25": [1.92, 5.54, 4.09], "Al27": [10.35, 3.71, 5.18], "Hf28": [7.81, 8.44, 6.81], "Hf29": [4.96, 6.88, 10.53], "Hf31": [9.47, 1.06, 7.3], "Hf35": [7.87, 0.62, 2.13], "Hf37": [5.02, 1.78, 2.14], "Hf40": [6.91, 3.18, 7.27], "Hf41": [6.24, 0.38, 5.52], "O42": [6.09, 7.28, 5.99], "O43": [8.12, 4.48, 1.55], "O44": [9.98, 8.15, 6.88], "O45": [2.23, 8.94, 3.18], "O49": [1.43, 7.61, 8.31], "O51": [10.45, 2.69, 1.46], "O52": [0.83, 6.78, 4.81], "O53": [5.87, 8.78, 0.41], "O54": [3.51, 2.78, 3.09], "O55": [5.58, 10.46, 9.18], "O57": [6.02, 0.6, 0.91], "O59": [10.45, 4.99, 6.4], "O60": [0.84, 10.19, 7.68], "O61": [8.54, 7.05, 4.93], "O63": [0.12, 5.26, 1.9], "O65": [8.74, 10.02, 0.47], "O67": [1.02, 1.07, 10.63], "O68": [8.14, 1.89, 0.45], "O70": [9.34, 0.61, 3.34], "O72": [1.85, 6.32, 10.5], "O73": [7.25, 7.13, 2.67], "O74": [0.37, 8.42, 10.47], "O75": [5.47, 1.71, 6.89], "O76": [6.85, 2.31, 2.96], "O77": [7.97, 10.54, 7.37], "O78": [7.58, 1.9, 5.53], "O79": [4.64, 8.73, 3.24], "O82": [4.84, 6.92, 1.7], "O84": [2.39, 6.29, 2.5], "O85": [7.86, 9.45, 5.08], "O86": [3.52, 5.51, 4.75], "O87": [0.56, 9.53, 5.13], "O89": [6.1, 7.41, 8.68], "O90": [0.05, 1.72, 5.69], "O91": [8.12, 4.26, 5.84], "O93": [4.07, 5.15, 10.05], "O95": [8.49, 8.53, 8.89], "O98": [5.09, 0.62, 3.93], "O100": [3.4, 0.31, 2.02], "O101": [6.73, 5.89, 0.06], "O102": [3.05, 3.16, 6.18], "O103": [1.43, 1.37, 3.42], "O105": [1.36, 3.87, 4.32], "O106": [2.9, 0.58, 5.13], "O107": [7.28, 9.54, 2.7], "O108": [8.8, 7.23, 0.32], "O110": [6.98, 4.82, 4.23], "O111": [9.34, 3.57, 3.76], "Ba112": [5.05, 4.93, 2.89]}}, {"charge": "−1", "unpaired_electrons": 0, "lowest_of_the_charges_tried_at_fermi_levels": "above 1.74 eV", "formation_energy_in_r2scan_ev": 5.04, "correction_included_in_hse06_ev": -0.06, "bonds_of_the_added_Ba": "O at 2.29, O at 2.33, O at 2.49, O at 2.63, O at 2.63, O at 2.89, O at 3.23 Å", "unpaired_electrons_tried_in_either_method": [0], "starts": {"HSE06": 1, "r²SCAN": 8}, "largest_force_ev_per_angstrom": 0.029, "relaxed_positions_of_atoms_that_moved_over_0.15_angstrom": {"Al1": [2.39, 2.43, 4.57], "Al2": [7.58, 3.39, 4.25], "Al3": [3.99, 4.68, 6.18], "Al9": [5.97, 8.44, 2.18], "Al11": [9.7, 4.1, 2.15], "Al13": [7.86, 6.22, 1.39], "Al15": [0.71, 8.33, 3.86], "Al19": [3.31, 7.87, 2.31], "Al21": [8.22, 8.37, 3.67], "Al23": [0.16, 0.56, 4.39], "Al25": [1.82, 5.54, 4.12], "Al27": [10.08, 3.76, 5.26], "Hf28": [7.73, 8.44, 6.83], "Hf29": [4.94, 6.93, 10.54], "Hf30": [1.92, 1.99, 1.53], "Hf31": [9.49, 1.02, 7.33], "Hf35": [7.83, 0.68, 2.14], "Hf37": [4.97, 1.82, 2.17], "Hf40": [6.98, 3.19, 7.21], "Hf41": [6.23, 0.41, 5.48], "O42": [6.08, 7.24, 5.97], "O43": [8.12, 4.52, 1.49], "O44": [9.95, 8.19, 6.9], "O45": [2.17, 8.97, 3.18], "O49": [1.42, 7.61, 8.31], "O51": [10.42, 2.7, 1.47], "O52": [0.78, 6.82, 4.85], "O53": [5.85, 8.82, 0.41], "O54": [3.4, 2.78, 3.11], "O57": [5.96, 0.64, 0.95], "O59": [10.47, 5.04, 6.47], "O60": [0.88, 10.19, 7.69], "O61": [8.53, 7.05, 4.9], "O63": [0.14, 5.25, 1.95], "O65": [8.66, 10.02, 0.5], "O67": [1.02, 1.09, 10.64], "O68": [8.12, 1.9, 0.44], "O70": [9.31, 0.57, 3.32], "O72": [1.83, 6.34, 10.51], "O73": [7.24, 7.24, 2.62], "O74": [0.34, 8.43, 10.46], "O75": [5.48, 1.71, 6.89], "O76": [6.79, 2.35, 2.95], "O77": [7.96, 10.55, 7.38], "O78": [7.5, 1.96, 5.45], "O79": [4.59, 8.79, 3.25], "O82": [4.81, 6.99, 1.7], "O84": [2.35, 6.33, 2.53], "O85": [7.85, 9.46, 5.11], "O86": [3.42, 5.49, 4.77], "O87": [0.52, 9.55, 5.15], "O89": [6.1, 7.44, 8.65], "O90": [-0.05, 1.74, 5.69], "O91": [8.2, 4.24, 5.83], "O93": [4.05, 5.18, 10.07], "O95": [8.45, 8.54, 8.9], "O100": [3.35, 0.33, 2.02], "O102": [3.03, 3.16, 6.18], "O103": [1.38, 1.36, 3.43], "O104": [3.24, 8.51, 0.64], "O105": [1.21, 3.88, 4.38], "O106": [2.83, 0.59, 5.17], "O107": [7.21, 9.63, 2.77], "O108": [8.78, 7.21, 0.32], "O110": [6.79, 4.95, 4.05], "O111": [9.25, 3.57, 3.72], "Ba112": [4.87, 4.94, 2.82]}}]}